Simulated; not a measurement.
{"material": "amorphous SiO₂/largely crystalline HfO₂ with an oxide layer of 50% Al and 50% B", "family": "dipole layers between amorphous silica and largely crystalline hafnia", "design": {"dopant": "Al", "codopant": "B", "share": 50}, "added_cations_1e14_per_cm2": {"Al": 3.63, "B": 3.63}, "method": "Learned potentials made this structure. NEP89 quenched the two films, and PET-MAD relaxed them, and then, with every mass set to 25 u, melted the middle of the stack at 5000 K, held it at 3200 K for 4.5 ps, cooled it to 1400 K in 9 ps and then to 100 K, and relaxed it. r²SCAN at 500 eV (PAW, Γ point, dipole correction) then relaxed it for up to 12 steps, towards 0.12 eV/Å. Atoms tagged 0 stayed where the potentials put them, and those tagged 2 moved as one body. The undoped stacks' and crystalline oxides' values were calculated beforehand in the DFT code, with the same PAW files. A threshold shift is the vacuum step of a blank, which is the same stack with a layer of HfO₂, less this stack's.", "check_against_measurements": "This method missed its check: for six elements, differences between mean shifts were 0.32 V off, where 0.25 was allowed and predicting no change gives 0.44. That supports a large change's direction, and not its size. The other quantities are unchecked. Measured with Al alone, in other stacks: +40 mV for each 10¹⁴/cm² (Suarez-Segovia et al., IEEE Electron Device Letters), and +0.12 V for 0.56 nm of its oxide (Zheng et al., IEEE Transactions on Electron Devices, 2022). No measured shift was compared for B.", "limits": "There is no silicon channel, gate metal or fixed charge, and the layer was put at the interface by hand. The potentials have no explicit long-range electrostatics. PET-MAD's energies favour large dipoles more than r²SCAN's do, so it probably exaggerates differences between layers. The slab's free faces can set its gap. The melt's height is fixed by an assumed volume for each oxide, which the added thickness mostly repeats.", "note": "This is one small glass. Its step scatters from glass to glass by 0.6 to 1.2 V, depending on the layer, so only the mean of many is a prediction. A state's shares are as the DFT code divides it among the atoms, and another division would give other shares.", "zero_of_the_shifts": "The blank only adds HfO₂ to HfO₂, which should shift nothing, yet its vacuum step lies 0.26 ± 0.05 V from that of the stack with no layer, for an unknown cause. So the zero of these shifts is unsure by about that much, and those from the blank were mostly more negative than the measured ones.", "threshold_shift_of_all_cells_V": {"mean": 0.003, "standard_error": 0.094, "cells": 128, "mean_from_the_stack_with_no_layer": 0.268}, "r2SCAN": {"vacuum_step_hafnia_less_silica_eV": -1.932, "slab_gap_eV": 4.164, "highest_filled_state_shares": {"O": 0.96, "Si": 0.03, "Hf": 0.0, "Al": 0.01, "B": 0.0}, "lowest_empty_state_shares": {"O": 0.39, "Si": 0.0, "Hf": 0.61, "Al": 0.0, "B": 0.0}, "threshold_shift_V": 0.071, "largest_force_left_eV_per_angstrom": 0.091, "dopants": {"Al": {"effective_coordination_number": 3.79, "oxygen_bond_angstrom": 1.762, "share_of_its_oxygens_on_Si": 0.47, "share_of_its_oxygens_on_Hf": 0.47}, "B": {"effective_coordination_number": 2.93, "oxygen_bond_angstrom": 1.377, "share_of_its_oxygens_on_Si": 0.25, "share_of_its_oxygens_on_Hf": 0.5}}, "Si_O_Si_bridges": 43, "oxygens_on_one_Si": 10, "O_O_bonds": 0}, "structure_from_the_learned_potentials": {"cell_angstrom": [10.5, 10.5, 28.0], "elements": "O O O O Si O Si O O O O O Si O O Si Si Si O Si Si O O O Si O Si O O Si O O O Si O O O O O Si Si O O Si O O O O O Si Si O O O O O O Si Si O Si O O O Si Si O O Si O O Si O Hf Hf O O O O O O O O O O O O Hf O O Hf Hf O O O Hf Hf O O Hf O Hf Hf O Hf Hf Hf Hf O O Hf O Hf O O O O O O O O O O Hf O O O O Hf Hf Hf Hf O O O O Hf O Hf O O Hf O O O O Al Al O O B Al B O O O O O O B O O B Al", "tags": "01001111001000010100011011110001001000001110110010001011111100011010110121211222221112211222122211121112112111222212111121112122211212222221211111111111111111111111", "positions_angstrom": [[7.958, 3.794, 7.396], [6.338, 9.115, 9.879], [5.118, 6.359, 5.096], [9.864, 5.05, 5.845], [3.101, 9.266, 9.388], [10.262, 0.198, 9.846], [3.216, 4.12, 10.868], [7.612, 0.215, 11.925], [9.252, 0.925, 7.547], [0.346, 1.408, 5.414], [3.119, 3.788, 9.273], [6.62, 9.999, 7.41], [1.799, 3.466, 8.358], [5.679, 4.941, 7.184], [5.818, 0.955, 5.237], [9.15, 6.294, 11.958], [1.825, 1.175, 6.092], [6.753, 0.075, 10.53], [1.164, 7.209, 6.303], [4.845, 2.131, 5.787], [5.746, 4.946, 5.552], [6.291, 3.55, 9.476], [7.117, 2.807, 11.871], [1.703, 10.051, 6.097], [0.671, 9.662, 10.645], [4.619, 7.423, 12.791], [4.388, 7.671, 14.393], [4.528, 3.386, 11.454], [5.318, 7.782, 7.425], [0.31, 5.913, 6.877], [3.46, 8.271, 5.751], [1.909, 3.576, 11.786], [8.858, 8.914, 8.576], [5.643, 9.071, 8.359], [3.732, 8.037, 10.255], [2.117, 8.838, 8.176], [7.311, 4.863, 5.087], [4.976, 3.59, 5.035], [1.847, 2.175, 7.38], [2.095, 8.552, 6.577], [9.593, 7.584, 9.204], [10.219, 7.156, 12.905], [7.764, 0.751, 9.478], [9.296, 1.217, 5.918], [3.498, 6.569, 15.169], [0.631, 3.204, 9.451], [4.357, 10.012, 8.677], [9.771, 6.56, 7.902], [7.821, 6.397, 12.878], [6.4, 3.652, 7.868], [5.002, 7.804, 5.825], [8.697, 2.614, 5.342], [8.8, 6.913, 10.451], [8.28, 0.032, 5.368], [0.422, 8.172, 9.984], [9.696, 2.108, 11.738], [3.355, 5.687, 11.15], [9.032, 0.024, 8.825], [8.264, 1.709, 12.315], [5.906, 7.699, 15.037], [6.719, 10.214, 5.772], [3.318, 1.574, 5.514], [5.481, 2.404, 7.298], [0.383, 9.606, 12.237], [0.84, 8.291, 13.092], [8.514, 4.124, 5.899], [2.211, 10.136, 10.403], [6.064, 8.851, 5.148], [5.878, 2.737, 10.827], [9.824, 4.867, 11.677], [1.253, 4.799, 7.609], [3.485, 7.213, 11.632], [6.236, 2.368, 21.141], [8.86, 9.277, 18.748], [7.701, 2.366, 22.534], [8.973, 4.19, 15.574], [4.347, 4.105, 19.092], [0.983, 5.869, 21.144], [0.983, 9.373, 21.141], [0.986, 2.372, 21.15], [8.959, 9.382, 20.943], [3.747, 7.622, 22.9], [7.678, 0.421, 19.06], [10.203, 0.622, 19.272], [9.936, 5.692, 16.995], [6.553, 4.114, 22.963], [3.71, 9.383, 20.944], [0.861, 0.646, 17.463], [4.735, 2.146, 17.242], [3.745, 4.12, 22.91], [5.123, 7.617, 21.434], [7.705, 5.865, 22.532], [8.335, 8.954, 14.331], [1.308, 7.621, 22.953], [8.961, 2.369, 20.951], [5.117, 0.619, 21.433], [6.238, 7.732, 17.263], [0.785, 3.088, 14.787], [5.003, 9.36, 17.394], [10.367, 0.622, 21.436], [9.882, 2.228, 17.22], [8.77, 10.402, 15.472], [3.494, 9.293, 18.739], [6.558, 7.616, 22.959], [0.522, 3.884, 16.662], [5.867, 4.056, 17.377], [7.706, 9.37, 22.53], [3.504, 2.176, 18.782], [7.455, 9.446, 16.939], [2.244, 5.015, 16.444], [2.455, 5.869, 22.53], [6.232, 9.368, 21.144], [2.454, 2.37, 22.538], [8.993, 4.12, 22.907], [2.03, 1.485, 13.76], [1.301, 0.618, 22.962], [9.921, 9.74, 17.088], [9.937, 4.096, 19.254], [10.096, 7.67, 19.34], [1.837, 2.588, 17.626], [8.992, 0.618, 22.908], [7.647, 7.621, 18.69], [0.246, 0.767, 15.271], [3.694, 6.126, 18.784], [6.55, 0.619, 22.959], [3.583, 9.035, 14.76], [3.743, 0.622, 22.906], [1.305, 4.122, 22.965], [10.37, 7.621, 21.431], [6.231, 0.658, 17.657], [8.999, 5.965, 18.866], [10.369, 4.118, 21.439], [5.023, 6.013, 17.291], [8.96, 5.871, 20.947], [8.997, 7.622, 22.9], [3.713, 5.866, 20.947], [2.454, 9.373, 22.528], [3.71, 2.374, 20.952], [5.117, 4.115, 21.438], [6.339, 3.81, 15.533], [6.234, 5.864, 21.148], [8.81, 2.255, 18.907], [4.953, 7.621, 19.29], [3.101, 4.465, 14.246], [2.227, 9.798, 16.566], [8.016, 6.492, 15.792], [7.742, 2.873, 15.188], [7.575, 7.378, 14.286], [2.332, 0.43, 18.893], [6.959, 2.623, 18.333], [8.865, 5.476, 16.078], [0.088, 3.438, 11.06], [2.953, 5.321, 15.284], [1.204, 8.717, 14.63], [7.429, 1.336, 16.118], [7.416, 5.098, 18.122], [8.372, 1.746, 13.95], [4.857, 0.62, 19.321], [2.46, 7.61, 18.56], [0.979, 1.662, 14.578], [2.159, 7.71, 12.37], [5.53, 1.149, 10.616], [2.324, 9.193, 15.326], [2.18, 3.23, 13.531]]}, "structure_after_r2SCAN": {"cell_angstrom": [10.5, 10.5, 28.0], "elements": "O O O O Si O Si O O O O O Si O O Si Si Si O Si Si O O O Si O Si O O Si O O O Si O O O O O Si Si O O Si O O O O O Si Si O O O O O O Si Si O Si O O O Si Si O O Si O O Si O Hf Hf O O O O O O O O O O O O Hf O O Hf Hf O O O Hf Hf O O Hf O Hf Hf O Hf Hf Hf Hf O O Hf O Hf O O O O O O O O O O Hf O O O O Hf Hf Hf Hf O O O O Hf O Hf O O Hf O O O O Al Al O O B Al B O O O O O O B O O B Al", "tags": "01001111001000010100011011110001001000001110110010001011111100011010110121211222221112211222122211121112112111222212111121112122211212222221211111111111111111111111", "positions_angstrom": [[7.958, 3.794, 7.396], [6.338, 9.067, 9.861], [5.118, 6.359, 5.096], [9.864, 5.05, 5.845], [3.106, 9.243, 9.378], [10.291, 0.171, 9.814], [3.211, 3.973, 10.833], [7.644, 0.08, 11.842], [9.252, 0.925, 7.547], [0.346, 1.408, 5.414], [3.158, 3.632, 9.245], [6.62, 9.999, 7.41], [1.799, 3.466, 8.358], [5.679, 4.941, 7.184], [5.818, 0.955, 5.237], [9.017, 6.136, 11.818], [1.825, 1.175, 6.092], [6.751, 0.026, 10.481], [1.164, 7.209, 6.303], [4.845, 2.131, 5.787], [5.746, 4.946, 5.552], [6.306, 3.52, 9.482], [7.152, 2.683, 11.867], [1.703, 10.051, 6.097], [0.658, 9.602, 10.618], [4.464, 7.163, 12.657], [4.172, 7.362, 14.241], [4.556, 3.338, 11.465], [5.318, 7.782, 7.425], [0.31, 5.913, 6.877], [3.46, 8.271, 5.751], [1.929, 3.416, 11.78], [8.858, 8.914, 8.576], [5.643, 9.071, 8.359], [3.71, 7.959, 10.178], [2.117, 8.838, 8.176], [7.311, 4.863, 5.087], [4.976, 3.59, 5.035], [1.847, 2.175, 7.38], [2.095, 8.552, 6.577], [9.563, 7.565, 9.179], [10.032, 7.009, 12.795], [7.763, 0.741, 9.455], [9.296, 1.217, 5.918], [3.18, 6.313, 14.987], [0.642, 3.197, 9.444], [4.357, 10.012, 8.677], [9.771, 6.56, 7.902], [7.641, 6.129, 12.658], [6.4, 3.652, 7.868], [5.002, 7.804, 5.825], [8.697, 2.614, 5.342], [8.726, 6.845, 10.355], [8.28, 0.032, 5.368], [0.399, 8.119, 9.953], [9.739, 1.986, 11.71], [3.213, 5.558, 10.97], [9.041, 0.016, 8.814], [8.301, 1.556, 12.232], [5.682, 7.299, 14.875], [6.719, 10.214, 5.772], [3.318, 1.574, 5.514], [5.481, 2.404, 7.298], [0.302, 9.481, 12.195], [0.7, 8.083, 12.945], [8.514, 4.124, 5.899], [2.212, 10.061, 10.435], [6.064, 8.851, 5.148], [5.904, 2.683, 10.82], [9.77, 4.751, 11.559], [1.253, 4.799, 7.609], [3.356, 7.063, 11.476], [5.92, 1.936, 20.795], [8.586, 8.867, 18.408], [7.384, 1.933, 22.187], [8.825, 3.857, 15.295], [4.104, 3.675, 18.788], [0.666, 5.436, 20.798], [0.667, 8.94, 20.794], [0.669, 1.939, 20.804], [8.642, 8.949, 20.597], [3.431, 7.19, 22.554], [7.409, 0.022, 18.747], [9.912, 0.222, 18.945], [9.765, 5.356, 16.722], [6.237, 3.682, 22.617], [3.394, 8.95, 20.598], [0.631, 0.256, 17.215], [4.473, 1.725, 16.895], [3.429, 3.688, 22.564], [4.807, 7.184, 21.088], [7.389, 5.433, 22.186], [8.055, 8.658, 14.076], [0.992, 7.189, 22.606], [8.645, 1.937, 20.605], [4.801, 0.186, 21.087], [5.952, 7.303, 17.063], [0.71, 2.765, 14.621], [4.755, 8.946, 17.102], [10.051, 0.189, 21.089], [9.612, 1.862, 16.881], [8.585, 10.069, 15.197], [3.193, 8.872, 18.401], [6.242, 7.184, 22.613], [0.276, 3.509, 16.478], [5.603, 3.638, 17.04], [7.389, 8.938, 22.183], [3.268, 1.762, 18.462], [7.223, 9.019, 16.686], [2.135, 4.764, 16.508], [2.139, 5.436, 22.183], [5.916, 8.935, 20.798], [2.138, 1.937, 22.192], [8.676, 3.688, 22.561], [2.023, 1.184, 13.624], [0.985, 0.186, 22.616], [9.704, 9.362, 16.782], [9.695, 3.677, 18.893], [9.82, 7.262, 18.998], [1.586, 2.19, 17.357], [8.676, 0.186, 22.562], [7.374, 7.199, 18.457], [0.188, 0.413, 15.047], [3.321, 5.656, 18.379], [6.234, 0.186, 22.612], [3.412, 8.756, 14.573], [3.427, 0.189, 22.56], [0.988, 3.69, 22.618], [10.054, 7.189, 21.085], [5.962, 0.227, 17.345], [8.726, 5.569, 18.536], [10.053, 3.686, 21.092], [4.756, 5.568, 16.961], [8.644, 5.439, 20.601], [8.681, 7.19, 22.554], [3.396, 5.434, 20.601], [2.138, 8.941, 22.182], [3.394, 1.941, 20.606], [4.801, 3.682, 21.092], [6.18, 3.4, 15.234], [5.918, 5.432, 20.802], [8.515, 1.836, 18.574], [4.642, 7.168, 18.921], [3.088, 4.054, 14.396], [2.066, 9.377, 16.44], [7.871, 6.156, 15.512], [7.622, 2.512, 15.016], [7.342, 7.065, 14.077], [2.065, 0.046, 18.659], [6.668, 2.227, 18.049], [8.714, 5.146, 15.783], [0.093, 3.339, 11.044], [2.821, 5.024, 15.297], [1.05, 8.383, 14.504], [7.208, 0.939, 15.865], [7.181, 4.695, 17.734], [8.404, 1.434, 13.855], [4.59, 0.205, 18.987], [2.151, 7.206, 18.302], [0.927, 1.329, 14.393], [2.004, 7.519, 12.19], [5.536, 1.102, 10.602], [2.164, 8.842, 15.171], [2.196, 2.928, 13.488]]}, "run_times": ["melt and quench of 2 cells with the learned potential PET-MAD, 64 runs (164 atoms): 2,103 to 6,297 s each on 4 vCPUs (AMD EPYC, Intel Xeon).", "r²SCAN relaxation, 128 runs (164 atoms): 118 to 925 s each on 16 vCPUs (AMD EPYC, Intel Xeon).", "HSE06 single point, 4 runs (164 atoms): 369 to 558 s each on 16 vCPUs (AMD EPYC)."]}